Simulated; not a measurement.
{"property": "charge levels of a point defect", "host": "zinc-blende InP", "formula": "InP", "space_group": "F-43m", "defect": "B on a site of In", "symbol": "B_In", "method": "The defects' values and the gaps are calculated by DFT, and not measured. The main ones are the hybrid HSE06's, with r²SCAN's beside them where those were obtained. The program is the DFT code, a plane-wave PAW code, at 420 eV, with one mean-value k-point in each supercell. In every functional the cell is held at r²SCAN's lattice, and the host's sites and the distances between them are r²SCAN's. At each charge r²SCAN relaxed many starts in the small cell (sites, bonds made or broken, spins and random moves), and the best of those in the main cell. HSE06 then relaxed the best few at the charges that might be stable, with further starts where a carrier might settle on one atom. In the main cell the lowest states' energies add r²SCAN's change from that k-point to a 2×2×2 mesh. Charged cells have Kumagai and Oba's correction (Phys. Rev. B 89, 195205), by our own code, with the static permittivity. Band edges are the perfect crystal's in the same functional, a hybrid's from a coarse mesh plus r²SCAN's change to a fine one, and they aren't shifted to the measured gap. As a check of the size, r²SCAN's lowest structures were relaxed again in the large cell. There is no spin–orbit coupling, dispersion term or vibrational energy. Each run's spin is collinear and fixed. Open shells with no net spin were tried only on dangling bonds in a covalent crystal, or where some moments had turned over by themselves. Holes on separate anions were mostly tried only with parallel spins, so their net spin is undecided.", "known_error": "Against 60 measured levels of pairs, most of them in Si and none a deep one in an oxide, this method's HSE06 missed by 0.09 eV on average and by at most 0.42, so close levels or spins may be in the wrong order, and 14 of the 60 came out metastable or at or beyond a band's edge. Against 18 measured binding energies HSE06 missed by 0.21 eV on average and by at most 0.74, nearly always binding too strongly. Other functionals' values weren't checked against measurements. Levels in wide-gap oxides and nitrides are probably less sure, since they move with the share of exact exchange. The large cell moved about 95% of r²SCAN's levels and bindings by 0.09 eV or less, though it tends to move a layered host's further. Searching 61 defects again, with three times the random moves, found a lower state in HSE06 for 5 of them, by 0.2 to 0.5 eV, and at 7 of 183 stable charges.", "definitions": "Each charge has the lowest sites, shape and spin that were found for it, so a level may join states on unlike sites. Levels are thermodynamic. Stable charges, structures and unlabelled values are HSE06's. A level at or just beyond an edge is of a localised state, and may lie inside the real gap, above all where HSE06's is too narrow. Another functional's values are for the same charges, from its own valence band, and may lie outside its own gap. They're left out where no such state was obtained in it, or its lowest isn't counted. A state isn't counted if a carrier has over 30% of its weight spread on the far half of the atoms, so shallow, hydrogen-like levels are missing, and such a donor or acceptor shows as charged across the gap. Nor is one in which the host breaks down at an extreme charge, by joining its anions with more holes than the parts bring or by further atoms leaving their sites, though most that have a milder charge's shape do count, as do most pairs with v_O at +2. Such states weren't searched in full. A state's energy is its cell's less the perfect cell's, with its electrons exchanged at the valence band's top and no reservoir for its atoms. Its nearest atoms are in Å from its middle. An atom's moment is the spin in its share of the cell, which can be a neighbour's dangling bond's. A small v is a vacancy.", "notes_with_values_in_HSE06_unless_they_name_another_method": [], "band_gap_eV": {"HSE06": 1.35, "r2SCAN": 1.03}, "stable_charges_in_HSE06": [0], "charge_transition_levels": [], "states": [{"method": "HSE06, with r²SCAN's change to the finer mesh in its energy", "charge": 0, "stable_for_fermi_levels_eV": [0.0, 1.35], "net_spin_μB": 0, "structure": "One B lies on a 4-fold site of In, with 4 P at 2.09 Å.", "energy_eV": {"HSE06": 5447.492}, "of_which_Kumagai_Oba_correction_eV": 0, "nearest_atoms": ["B 0.00 0.00 0.00", "P -1.21 -1.21 1.21", "P 1.21 -1.21 -1.21", "P 1.21 1.21 1.21", "P -1.21 1.21 -1.21"]}], "search": {"charges_tried": [-2, -1, 0, 1, 2], "r2SCAN_relaxations_in_the_small_cell": 237, "r2SCAN_relaxations_in_the_main_cell": 12, "HSE06_relaxations": 1}, "host_crystal": {"lattice": "relaxed in r²SCAN", "primitive_cell_Å": ["2.9536 -2.9536 0.0000", "-2.9536 0.0000 -2.9536", "2.9536 2.9536 0.0000"], "atoms_Å": ["In 0.0000 0.0000 0.0000", "P 1.4768 -1.4768 -1.4768"], "static_permittivity_in_r2SCAN_xx_yy_zz": [12.7, 12.7, 12.7], "supercells": {"small": {"atoms": 64, "nearest_image_Å": 11.8}, "main": {"atoms": 216, "nearest_image_Å": 17.7, "matrix": [[-3, -6, -3], [-3, 0, 3], [-3, 0, -3]], "k_point": [0.23, -0.23, -0.25]}, "large": {"atoms": 512, "nearest_image_Å": 23.6}}}, "run_times": ["search of many r²SCAN relaxations, four at a time, in the small cell, 5 runs (64 atoms): 872 to 1,749 s each on 16 vCPUs (AMD EPYC).", "r²SCAN relaxation, in the main cell, 13 runs: 4 to 13 s each on one H100.", "HSE06 band edges, in the primitive cell (2 atoms): 10 s on 32 vCPUs (AMD EPYC).", "r²SCAN band edges, in the primitive cell, 2 runs (2 atoms): 5 to 24 s each on 32 vCPUs (AMD EPYC).", "HSE06 relaxation, in the main cell, 2 runs: 12 to 14 s each on one H100.", "r²SCAN single point, in the main cell on 2×2×2 k-points, 5 runs: 8 to 15 s each on one H100.", "r²SCAN single point, in the main cell: 4 s on one H100.", "r²SCAN relaxation, in the large cell, 2 runs: 12 to 17 s each on one H100."]}